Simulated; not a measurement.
{"formula": "Rb2ThCl8", "space_group": "C2/m", "property": "band gap under pressure", "method": {"name": "r²SCAN+rVV10, from cells of slightly less and more volume with the shape and atoms relaxed, at 0 K", "program": "dft", "known_error": "In our tests of r²SCAN on nine mostly stiff crystals without moments, the gap's dE/d ln V was on average 1.0 eV from the measured one and its dE/dP 7 meV per GPa, though a soft crystal's error per GPa can be many times that."}, "notes": ["The slopes leave out spin–orbit coupling, which can change them.", "The remaining notes are on the crystal's structure and ground state.", "The gap of a halide in r²SCAN+rVV10 is typically 25 to 35% too narrow, by our tests."], "caution": "Some of these results are doubtful; see the notes after them.", "values": {"gap_slope_with_pressure_meV_per_GPa": -297, "gap_slope_with_log_volume_eV": 1.33, "least_direct_gap_slope_with_log_volume_eV": 1.33, "hydrostatic_bulk_modulus_GPa": 4.5}, "structure": {"cell": {"a": 10.344, "b": 9.219, "c": 8.367, "beta": 112.86}, "sites": [["Rb", "4i", 0.2398, 0, 0.6218], ["Th", "2a", 0, 0, 0], ["Cl", "4i", 0.2634, 0, 1.0122], ["Cl", "4i", 0.4291, 0, 0.3733], ["Cl", "8j", 0.0706, 0.1938, 0.2618]], "relaxed_in": "r²SCAN+rVV10", "starting_structure": "a calculated one from the Alexandria database"}, "ground_state": {"method": "r²SCAN+rVV10", "program": "dft", "energy_above_hull_meV_per_atom": 73, "band_gap_eV": 3.2, "band_gap_with_spin_orbit_eV": 3.19, "magnetic_order": "none"}, "notes_on_the_results": {"notes": ["With 2% less and more volume (steps of 0.02 in ln V), and the shape and atoms relaxed, the pressure changes by +0.11 and −0.07 GPa, which is a bulk modulus of 4.5 GPa. Each 1% of volume changes a by 1.12%, b by 0.18% and c by −0.03%, and the angles too.", "The r²SCAN+rVV10 gap changes by −28 meV when squeezed and by +25 meV when stretched, so dE/d ln V is 1.33 eV and dE/dP is −296.8 meV per GPa.", "The gap stays direct, so the least direct gap has nearly the same slope.", "Its elastic constants didn't settle whether the structure is mechanically stable, and these results are for it with its symmetry kept.", "The remaining notes are on the crystal's structure and ground state.", "The crystal's relaxation moved far from the starting structure."]}, "run_times": {"this_property": ["r²SCAN+rVV10 relaxation in a fixed cell, 7 runs (11 atoms, 96 k-points): from 12 s (1 step) to 24 s (6 steps) on 16 vCPUs (Intel Xeon), summing to 2.0 min.", "r²SCAN+rVV10 single point with band energies, 3 runs (11 atoms, 32 k-points): from 5 s (bands at 36 k-points) to 8 s (bands at 44 k-points) on 16 vCPUs (Intel Xeon), summing to 20 s.", "Together these used 38 vCPU-minutes."]}}